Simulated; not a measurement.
{"formula": "Pd3Pt4In2", "space_group": "C2/m", "property": "Bader charges", "method": {"name": "r²SCAN, with Bader's analysis of the density", "program": "our DFT code", "known_error": "In our tests on over 100 crystals, our DFT code's and VASP's mean charges of an element differed by 0.01 e in the median, and by about 0.3 e at most, in perchlorates, where our DFT code's match a calculation with all the electrons."}, "notes": ["A Bader charge is not an oxidation state: in a salt it's usually smaller, and in an alloy it also counts how the atoms share the space.", "Our own script averages the atoms' charges, and gives any maximum of the density on a bond between two like atoms of a non-metal or metalloid to those atoms.", "Electrons between the atoms, as in an electride, count as an atom's unless the density has a maximum there.", "The values leave out spin–orbit coupling."], "values": {"mean_charges_e": {"Pd": -0.11, "Pt": -0.43, "In": 1.02}, "mean_basin_volumes_Å3": {"Pd": 15.3, "Pt": 17.8, "In": 13.5}}, "structure": {"cell": {"a": 8.953, "b": 4.023, "c": 8.433, "beta": 108.6}, "sites": [["Pd", "2a", 0, 0, 0], ["Pd", "4i", 0.3357, 0, 0.4475], ["Pt", "4i", 0.0024, 0, 0.6651], ["Pt", "4i", 0.3333, 0, 0.1106], ["In", "4i", 0.3338, 0, 0.776]], "relaxed_in": "r²SCAN", "starting_structure": "a calculated one from the Alexandria database"}, "ground_state": {"method": "r²SCAN", "program": "our DFT code", "energy_above_hull_meV_per_atom": 18, "magnetic_order": "none"}, "run_times": {"this_property": ["Our DFT code, r²SCAN single point with Bader charges (9 atoms, 675 k-points): 17 s on 16 vCPUs (AMD EPYC)."]}}